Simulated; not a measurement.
{"formula": "K4BaNp3O12", "space_group": "Im-3m", "property": "magnetic ground state among collinear orders", "method": {"name": "r²SCAN", "program": "dft", "known_error": "On compounds of Ce, Yb and the actinides in our tests, it told rightly whether a magnet has a net moment or is an antiferromagnet in 29 of 41, and gave moments to 30 of 43 that have no magnetic order."}, "notes": ["The moments are spins alone, and a site's is that within a sphere whose radius is about 0.4 of its atom's shortest bond.", "A label such as O2 counts that element's sites, in the structure's order.", "The values with spin–orbit coupling rest on a further run, with no atom moved and the spins started along c. All the others leave it out. A small change in an actinide's spin doesn't show that the coupling matters little.", "A partly filled 5f shell has several states in r²SCAN, and a calculation can end in one that is up to 0.1 eV per atom above the lowest, with another gap and another ranking of the magnetic orders.", "The moments on neptunium are the spins alone, without the orbital moment, which opposes the spin and is usually as large or larger. The real moments on neptunium, and their order, may be quite different, or they may vanish.", "r²SCAN puts the filled 5f levels of neptunium too high and the empty ones too low, so the real gap may be much wider than r²SCAN's, as it was by 1.5 to 2 eV in our tests of three dioxides.", "With spin–orbit coupling a gap in r²SCAN is usually too narrow, so it needn't be nearer the real one than the gap without."], "caution": "Some of these results are doubtful; see the notes after them.", "structure": {"cell": {"a": 8.76}, "sites": [["K", "8c", 0.25, 0.25, 0.25], ["Ba", "2a", 0, 0, 0], ["Np", "6b", 0, 0.5, 0.5], ["O", "12d", 0.25, 0, 0.5], ["O", "12e", 0.2851, 0, 0]], "relaxed_in": "r²SCAN", "starting_structure": "a calculated one from the Alexandria database"}, "values": {"magnetic_order": "antiferromagnetic", "kind_of_order_is_decided_in_this_method": true, "net_moment_μB_per_formula_unit": 0.0, "site_moments_μB": {"Np": [0.93, -0.93], "O2": [0.04, -0.04]}, "with_spin_orbit": {"sizes_of_spin_moments_μB": {"Np": 0.86}}, "without_it_on_the_same_k_points": {"sizes_of_spin_moments_μB": {"Np": 0.93}}, "list_of_orders": [{"order": "the ground state's order (spins opposed in all of the Np–Np pairs at 4.38 Å)", "energy_meV_per_magnetic_atom": -13.4}, {"order": "spins opposed in 2/3 of the Np–Np pairs at 4.38 Å", "energy_meV_per_magnetic_atom": -8.8}, {"order": "spins opposed in 1/3 of the Np–Np pairs at 4.38 Å", "energy_meV_per_magnetic_atom": -4.5}, {"order": "parallel spins", "energy_meV_per_magnetic_atom": 0}]}, "ground_state": {"method": "r²SCAN", "program": "dft", "energy_above_hull_meV_per_atom": 41}, "notes_on_the_results": {"notes": ["By their coarse meshes of k-points, the list's energies can be several meV off.", "Spins are opposed in all of the Np–Np pairs at 4.38 Å and in none at 6.19 Å. The spins form alternating (111) layers, 2.5 Å apart. The pairs that O bridges at over 140° are Np–O–Np at 4.38 Å (180°), all opposed.", "This is the lowest state found from five collinear starts. The list's distances and energies, per Np, are from rougher runs with fewer k-points, on the structure relaxed from parallel spins. With the full k-points, and relaxed only where that promised a gain, this state lies 13.3 meV per Np below parallel spins. Relaxing this order promised next to no gain, so its structure is the one to which the parallel start relaxed. The list leaves out the state without moments, which lies at +645.", "The ground state's band edges weren't searched for again with spin–orbit coupling, so its gap with that may be too wide."]}}